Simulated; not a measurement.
{"formula": "K6MgH8", "space_group": "Fm-3m", "property": "band gap", "method": {"name": "HSE06, without phonons or spin–orbit coupling, but for the values that name the coupling", "program": "dft", "known_error": "In our tests on 150 semiconductors to which it gave 1 to 4 eV, HSE06 missed the measured gap by 0.3 eV on average, and was up to about 1 eV too narrow in ionic ones."}, "structure": {"cell": {"a": 10.808}, "sites": [["K", "24d", 0, 0.25, 0.25], ["Mg", "4a", 0, 0, 0], ["H", "8c", 0.25, 0.25, 0.25], ["H", "24e", 0.1931, 0, 0]], "relaxed_in": "r²SCAN", "starting_structure": "a calculated one, made by putting other elements into a structure from the Materials Project or the Crystallography Open Database and relaxing it with the learned potential PET-OMat"}, "values": {"band_gap_eV": 3.35, "gap_type": "indirect", "valence_top_at": "X", "conduction_bottom_at": "Γ", "least_direct_gap_eV": 3.7, "least_direct_gap_at": "Γ", "band_gap_with_spin_orbit_eV": 3.35}, "ground_state": {"method": "r²SCAN", "program": "dft", "energy_above_hull_meV_per_atom": 43, "band_gap_eV": 2.72, "magnetic_order": "none"}, "notes_on_the_results": {"notes": ["Spin–orbit coupling doesn't change the gap in r²SCAN on this structure, and so is taken not to change HSE06's."]}, "run_times": {"this_property": ["HSE06 single point with band energies, 2 runs (15 atoms, 3×3×3 k-mesh): 7 s (bands at 1 k-point) and 11 s (bands at 3 k-points) on 16 vCPUs.", "r²SCAN+SOC single point with band energies (15 atoms, 3×3×3 k-mesh, with a search for the band edges over many further k-points): 6 s on 16 vCPUs (Intel Xeon).", "Together these used 6.4 vCPU-minutes.", "Of these, the runs added for a study of the band edges with spin–orbit coupling (methods run: r²SCAN+SOC) used 96 vCPU-seconds.", "A calculation may also rest on runs that weren't added for it."]}}